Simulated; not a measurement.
{"formula": "Sr5N2S2", "space_group": "C2/m", "property": "band gap under pressure", "method": {"name": "r²SCAN+rVV10, from cells of slightly less and more volume with the shape and atoms relaxed, at 0 K", "program": "dft", "known_error": "In our tests of r²SCAN on nine mostly stiff crystals without moments, the gap's dE/d ln V was on average 1.0 eV from the measured one and its dE/dP 7 meV per GPa, though a soft crystal's error per GPa can be many times that."}, "caution": "The crystal's structure or ground state is in some doubt; see the notes after the results.", "structure": {"cell": {"a": 13.908, "b": 4.908, "c": 8.007, "beta": 125.07}, "sites": [["Sr", "2a", 0, 0, 0], ["Sr", "4i", 0.1209, 0, 0.7383], ["Sr", "4i", 0.3529, 0, 0.6222], ["N", "4i", 0.1115, 0, 0.4177], ["S", "4i", 0.3787, 0, 0.0332]], "relaxed_in": "r²SCAN+rVV10", "starting_structure": "a calculated one from the Alexandria database"}, "values": {"gap_slope_with_pressure_meV_per_GPa": 26.7, "gap_slope_with_log_volume_eV": -1.4, "least_direct_gap_slope_with_log_volume_eV": -1.99, "hydrostatic_bulk_modulus_GPa": 52.6}, "ground_state": {"method": "r²SCAN+rVV10", "program": "dft", "energy_above_hull_meV_per_atom": 65, "band_gap_eV": 1.08, "magnetic_order": "none"}, "notes_on_the_results": {"notes": ["With 2% less and more volume (steps of 0.02 in ln V), and the shape and atoms relaxed, the pressure changes by +1.09 and −1.01 GPa, which is a bulk modulus of 52.6 GPa. Each 1% of volume changes a by 0.35%, b by 0.10% and c by 0.57%, and the angles too.", "The r²SCAN+rVV10 gap changes by +27 meV when squeezed and by −29 meV when stretched, so dE/d ln V is −1.40 eV and dE/dP is 26.7 meV per GPa.", "The least direct gap changes by +40 meV when squeezed and by −40 meV when stretched, so its dE/d ln V is −1.99 eV and its dE/dP is 37.8 meV per GPa.", "The remaining notes are on the crystal's structure and ground state.", "At its size, the gap in r²SCAN+rVV10 is typically 20 to 40% too narrow, by our tests, and can be under half the real one."]}, "run_times": {"this_property": ["r²SCAN+rVV10 relaxation in a fixed cell, 7 runs (9 atoms, 192 k-points): from 10 s (1 step) to 48 s (4 steps) on 16 vCPUs (Intel Xeon), summing to 2.2 min.", "r²SCAN+rVV10 single point with band energies, 3 runs (9 atoms, 45 k-points): from 17 s to 24 s (both of those: bands at 47 k-points) on 4 vCPUs (Intel Xeon), summing to 59 s.", "Together these used 39 vCPU-minutes."]}}